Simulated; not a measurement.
{"formula": "Ca7Sn3O2", "space_group": "Cmmm", "property": "Bader charges", "method": {"name": "r²SCAN, with Bader's analysis of the density", "program": "our DFT code", "known_error": "In our tests on over 100 crystals, our DFT code's and VASP's mean charges of an element differed by 0.01 e in the median, and by about 0.3 e at most, in perchlorates, where our DFT code's match a calculation with all the electrons."}, "notes": ["Sites are numbered by element in the order of the structure's list, and are given only where an element's atoms differ by 0.05 e or more.", "A Bader charge is not an oxidation state: in a salt it's usually smaller, and in an alloy it also counts how the atoms share the space.", "Our own script averages the atoms' charges, and gives any maximum of the density on a bond between two like atoms of a non-metal or metalloid to those atoms.", "Electrons between the atoms, as in an electride, count as an atom's unless the density has a maximum there.", "The values leave out spin–orbit coupling."], "structure": {"cell": {"a": 4.835, "b": 24.524, "c": 4.754}, "sites": [["Ca", "2a", 0, 0, 0], ["Ca", "4i", 0, 0.1991, 0], ["Ca", "4i", 0, 0.4003, 0], ["Ca", "4j", 0, 0.0967, 0.5], ["Sn", "2c", 0.5, 0, 0.5], ["Sn", "4j", 0, 0.3062, 0.5], ["O", "4i", 0, 0.098, 0]], "relaxed_in": "r²SCAN", "starting_structure": "a calculated one from the Alexandria database"}, "values": {"mean_charges_e": {"Ca": 1.35, "Sn": -2.11, "O": -1.57}, "charges_of_unlike_sites_e": {"Sn1": -2.49, "Sn2": -1.91}, "mean_basin_volumes_Å3": {"Ca": 14.6, "Sn": 49.2, "O": 16.1}}, "ground_state": {"method": "r²SCAN", "program": "our DFT code", "energy_above_hull_meV_per_atom": 90, "magnetic_order": "none"}, "run_times": {"this_property": ["Our DFT code, r²SCAN single point with Bader charges (12 atoms, 360 k-points): 12 s on 16 vCPUs (AMD EPYC)."]}}